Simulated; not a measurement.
{"subject": "A step of wet etching: the Mo–O bond of MoO₂(OH)–OMoO₂OH, attacked in water by H₃O⁺ (hydrolysis), with no further water molecules", "context": "The cluster is a free molecule that stands for one site of MoO₃, as on the metal in an oxidising bath, with no lattice to hold it. A metal starts with at most four neighbours here, fewer than it has in many solids, and so may react far more easily than its film. Its levels include its uptake of water, which is taken to be fast, so they aren't like for like with a nonmetal's. It can take up only the case's own few waters, which it shares with any second metal, so it may still have too few. The etchant is met in acid baths. Clusters and etchants are crossed systematically, so this needn't be a workable etch, and one step's rate isn't a film's etch rate.", "cluster_smiles": "[O]=[Mo](=[O])([OH])[O:2][Mo:1](=[O])(=[O])[OH]", "etchant_smiles": "[OH3+:3]", "numbered_atoms": "1 is the centre, 2 leaves it, and 3 or an atom like it attacks. Protons on N, O, S and halogens are free to move, so the names are of the starting forms.", "total_charge": 1, "method": {"search": "A learned potential (OrbMol-v2), with a correction for the solvent that we fitted to DFT, searched at random for the complexes, intermediates and saddles, with protons passing directly or by way of the other molecules. It kept only paths on which the named etchant breaks the named bond, though a water may bind the centre too, and which leave the cluster's other bonds whole. So an attack by another of the molecules, on another bond or on a capping group may be faster. It also left out structures with a further bridge to a metal, which can be much lower. Most of that search ran on a quicker network that we taught to copy the potential, which then refined the lowest. A second search tried more of the waters on each metal, and other ways of sharing them and their protons, at the minima and saddles of the likelier paths, and a third did so again at those that then seemed to decide the barrier. DFT converged those that seemed clearly lower, and ωB97M-V chose among them. B3LYP-D4 binds each of a metal's ligands about 10 kJ/mol more weakly than ωB97M-V. That, and its liking for H₃O⁺, were then allowed for in choosing those forms, the paths and the side wells. All structures are closed shells, so no path by way of radicals, or of the solid's own electrons and holes, was searched.", "structures_and_vibrations": "B3LYP-D4 in PySCF, in a C-PCM continuum of water with SMD's radii (but at least 2 Å for metals), then converged the lowest candidates, followed each saddle downhill to both its ends by relaxations in short steps, and gave the vibrations, by differences of its forces. Its basis is def2-SVP on H to F, and def2-TZVP on heavier atoms without the main groups' f functions, with diffuse functions on N, chalcogens and halogens. Every structure, vibration and energy here is from DFT or beyond. ", "energies": "Final energies are single points by PySCF, in the def2-TZVPD basis with density fitting, in SMD's continuum of water at 25 °C, with SMD18's radii for Br and I and at least 2 Å for each metal. Elements past Kr have def2's scalar-relativistic core potentials, and there is no other relativity, no spin–orbit coupling and no counterpoise correction. The second continuum is C-PCM, with 1.2 times the van der Waals radii (1.32 Å for H, and at least 2.4 Å for metals) and no surface tensions. The values in a vacuum are on the same structures. There most ions with two or more negative charges don't bind their last electrons, which only the basis holds in. CCSD(T) is a composite estimate of its basis limit in a vacuum, with ωB97M-V's solvation energy added: Hartree–Fock in quadruple zeta, MP2's correlation extrapolated from triple and quadruple zeta (both by PySCF), and Psi4's DLPNO-CCSD(T) less its local MP2 in triple zeta, with its normal cut-offs, but for a tight one on pairs and looser ones on triples. The bases are jun-cc-pV(n+d)Z for H, B to F and Al to Cl, cc-pwCVnZ for the d block, and aug-cc-pwCVnZ less its highest diffuse shell for the heavier p block, with core potentials from Cu on. The d block's outer cores and the heavier p block's d shells are correlated, and other cores are frozen. On 14 small reactions of ours, the local approximation was 0.014 eV (0.6% of their mean size) from canonical CCSD(T) on average, and at most 0.04 eV (3%), and bound every complex a little too weakly.", "charges_and_bond_orders": "Charges, Wiberg's bond orders (both in intrinsic atomic orbitals) and frontier levels are ωB97M-V's in SMD. Atoms are numbered by their lines in that point's own structure, and angles are in degrees.", "free_energies": "A free energy adds to each method's energy the zero-point and thermal terms of a rigid rotor and harmonic oscillator, with Grimme's free-rotor entropy for soft modes, at 1 mol/L. Each state is the lowest arrangement that was found for it, with no symmetry number or entropy of conformers, so values are for one bond. Changes of conformer and of hydrogen bonds, the moves of protons away from an intermediate's centre or within the reactants' and products' complexes, and a metal's uptake of water are all taken to be fast.", "barriers_and_rates": "The barrier is the largest rise in free energy along the path, from the separate reactants, their complex, or any intermediate that is reached before that rise's top. B3LYP-D4, with estimated thermal terms, judges which minima off the path are so reached. But where such a minimum seemed deep enough to raise the barrier, and its way in lay within about 30 kJ/mol of that top, ωB97M-V at 25 °C settles it for all methods. Every method's barrier is along the path that is lowest by ωB97M-V, which needn't be its own lowest. Rates are Eyring's, with no tunnelling or recrossing. The continuum is that of pure water at 25 °C at every temperature, which is a rough stand-in for a hot or concentrated bath, and its own entropy is counted in the energy. Bringing molecules together costs a gas's entropy here, so a barrier from the separate reactants probably grows too fast with temperature, by roughly 15 kJ/mol in 100 K, and these rates give no reliable activation energy."}, "known_errors": "These calculations missed their check against measurements, in every method. On 31 measured rates of molecules in water, ωB97M-V's barriers are 13 kJ/mol (17%) off on average, which is over a hundredfold in rate. It orders 49 of 53 clearly different pairs of molecules' rates rightly, but its differences are about as far off as the measured ones are large. Against 19 etch rates of Si, Ge and their compounds, each taken as one site's barrier, it's 27 kJ/mol (30%) off, and orders only 16 of 21 clear pairs rightly, so it doesn't predict selectivities. Its 22 activation energies are 30 kJ/mol (51%) too low on average. No molecule tested an oxidation, fluoride's attack on Si, or any bond of Si or Ge but Si–O, and nothing tested HfO₂, ZrO₂, a low-k film or any III–V compound but AlN. For metals, ωB97M-V's barriers are 15 kJ/mol (29%) too low on average for eight exchanges on dissolved Al and Ga. Against nine etch rates of metals' oxides they are 44 (54%) too low, and order only 8 of 14 clear pairs rightly. The continuum alone hydrates a small ion too weakly, so with few waters the separate reactants lie too high, by tens of kJ/mol where there are none, and the levels above them are too low. The barrier can still be much higher, with so little water to carry a proton or hydrate the group that leaves. Water's own path also runs in such a bath, so a barrier above water's doesn't mean that this etchant slows the step. In our own tests, three new searches in place of the one, with an earlier and less thorough way of following them up, moved 102 barriers by 4 kJ/mol (6%) on average, 13 of them by over 10, and by at most 26. Converging and vibrating the structures again in a triple-zeta basis on every atom moved 21 smaller cases' barriers by 1.2 kJ/mol (1.4%) on average, and by at most 4. The forces leave out the grid's response. Adding it, on a finer grid, moved 34 structures' free energies by 0.3 kJ/mol on average (0.4% of a typical barrier), and by at most 3.", "separate_reactants": {"about": "The zero of every level is the cluster alone at 1 mol/L, and the etchant together with its waters at 1 mol/L, each in the continuum. Its metal has taken up no more water there, so the other levels include any that it then binds.", "cluster": {"centre": "Mo6", "centre's_charge": 1.97, "centre's_neighbours": [{"atoms": "Mo6–O5", "group": "O(Mo), which leaves", "length_ang": 1.88, "bond_order": 0.76, "charge": -0.8, "hydrogen_bonds_accepted": 0}, {"atoms": "Mo6–O7", "group": "O", "length_ang": 1.697, "bond_order": 1.72, "charge": -0.62, "hydrogen_bonds_accepted": 0, "angle_from_the_leaving_atom": 110}, {"atoms": "Mo6–O8", "group": "O", "length_ang": 1.695, "bond_order": 1.73, "charge": -0.61, "hydrogen_bonds_accepted": 0, "angle_from_the_leaving_atom": 108}, {"atoms": "Mo6–O9", "group": "OH", "length_ang": 1.867, "bond_order": 0.87, "charge": -0.77, "hydrogen_bonds_accepted": 0, "angle_from_the_leaving_atom": 111}], "highest_filled_eV": -11.493, "lowest_empty_eV": -0.696, "imaginary_modes_counted_as_real_per_cm": ["28i"]}, "etchant_with_its_waters": {"molecules": "H₃O⁺", "highest_filled_eV": -15.674}}, "mechanism": "hydrolysis, in which the metal's uptake of water isn't counted as a step of its own", "lowest_path_found": [{"point": "the reactants' complex", "molecules": "Mo₂H₂O₇ + H₃O⁺", "free_energy_at_25_C_kJ_per_mol": {"ωB97M-V": 0.9, "PBE0-D3(BJ)": -7.6, "r²SCAN-D4": -1.7, "LC-ωPBE-D3(BJ)": -2.7, "ωB97M-V in C-PCM": 15.1}, "energy_without_thermal_terms_by_ωB97M-V_kJ_per_mol": -46.0, "centre": "Mo6", "centre's_charge": 1.98, "centre's_neighbours": [{"atoms": "Mo6–O5", "group": "O(Mo), which leaves", "length_ang": 1.878, "bond_order": 0.78, "charge": -0.78, "hydrogen_bonds_accepted": 0}, {"atoms": "Mo6–O7", "group": "O", "length_ang": 1.692, "bond_order": 1.75, "charge": -0.59, "hydrogen_bonds_accepted": 0, "angle_from_the_leaving_atom": 109}, {"atoms": "Mo6–O8", "group": "O", "length_ang": 1.69, "bond_order": 1.77, "charge": -0.58, "hydrogen_bonds_accepted": 0, "angle_from_the_leaving_atom": 110}, {"atoms": "Mo6–O9", "group": "OH", "length_ang": 1.897, "bond_order": 0.77, "charge": -0.75, "hydrogen_bonds_accepted": 1, "angle_from_the_leaving_atom": 109}]}, {"point": "saddle 1", "what": "Between the two ends of its descents, Mo6–O5 breaks.", "unstable_mode_per_cm": "31i", "that_mode_mostly_changes": ["O5–Mo6"], "free_energy_at_25_C_kJ_per_mol": {"ωB97M-V": 41.0, "PBE0-D3(BJ)": 42.5, "r²SCAN-D4": 44.8, "LC-ωPBE-D3(BJ)": 39.4, "ωB97M-V in C-PCM": 52.7}, "energy_without_thermal_terms_by_ωB97M-V_kJ_per_mol": -0.7, "note": "By ωB97M-V, with the thermal terms, it lies under a neighbouring minimum, and so is no barrier from that side.", "centre": "Mo6", "centre's_charge": 1.97, "centre's_neighbours": [{"atoms": "Mo6–O5", "group": "O(Mo), which leaves", "length_ang": 2.993, "bond_order": 0.05, "charge": -0.61, "hydrogen_bonds_accepted": 0}, {"atoms": "Mo6–O7", "group": "O", "length_ang": 1.681, "bond_order": 1.85, "charge": -0.52, "hydrogen_bonds_accepted": 0, "angle_from_the_leaving_atom": 177}, {"atoms": "Mo6–O8", "group": "O", "length_ang": 1.682, "bond_order": 1.82, "charge": -0.54, "hydrogen_bonds_accepted": 0, "angle_from_the_leaving_atom": 76}, {"atoms": "Mo6–O9", "group": "OH", "length_ang": 1.855, "bond_order": 0.93, "charge": -0.73, "hydrogen_bonds_accepted": 0, "angle_from_the_leaving_atom": 72}, {"atoms": "Mo6–O10", "group": "OH₂", "length_ang": 2.016, "bond_order": 0.47, "charge": -0.67, "hydrogen_bonds_accepted": 0, "angle_from_the_leaving_atom": 76}]}, {"point": "the products' complex", "molecules": "MoH₂O₄ + MoH₃O₄⁺", "free_energy_at_25_C_kJ_per_mol": {"ωB97M-V": 43.8, "PBE0-D3(BJ)": 40.1, "r²SCAN-D4": 47.0, "LC-ωPBE-D3(BJ)": 40.3, "ωB97M-V in C-PCM": 79.5}, "energy_without_thermal_terms_by_ωB97M-V_kJ_per_mol": 0.9, "centre": "Mo6", "centre's_charge": 1.99, "centre's_neighbours": [{"atoms": "Mo6–O5", "group": "OH(Mo), which leaves", "length_ang": 3.757, "bond_order": 0, "charge": -0.76, "hydrogen_bonds_accepted": 1}, {"atoms": "Mo6–O7", "group": "O", "length_ang": 1.685, "bond_order": 1.8, "charge": -0.56, "hydrogen_bonds_accepted": 0}, {"atoms": "Mo6–O8", "group": "O", "length_ang": 1.684, "bond_order": 1.82, "charge": -0.54, "hydrogen_bonds_accepted": 0}, {"atoms": "Mo6–O9", "group": "OH", "length_ang": 1.838, "bond_order": 0.99, "charge": -0.72, "hydrogen_bonds_accepted": 0}, {"atoms": "Mo6–O10", "group": "OH₂", "length_ang": 2.016, "bond_order": 0.47, "charge": -0.68, "hydrogen_bonds_accepted": 0}]}], "barrier": {"at_25_C_kJ_per_mol": {"ωB97M-V": 43.8, "PBE0-D3(BJ)": 50.1, "r²SCAN-D4": 48.7, "LC-ωPBE-D3(BJ)": 43.0, "ωB97M-V in C-PCM": 79.5}, "range_over_the_methods_kJ_per_mol": 36.5, "that_range_as_percent_of_ωB97M-V's_barrier": 83, "by_ωB97M-V_it_runs": "from the separate reactants to the products' complex", "its_parts_by_ωB97M-V_kJ_per_mol": {"energy_in_a_vacuum": -76.2, "the_continuum": 77.1, "zero_point_energy": 3.9, "thermal_enthalpy": -2.0, "minus_T_times_entropy": 41.0}, "the_same_rise_by_the_structures'_B3LYP-D4_kJ_per_mol": 41.5}, "rates": [{"celsius": 25, "barrier_by_ωB97M-V_kJ_per_mol": 43.8, "log10_of_the_rate_per_second_with_1_mol_per_L_of_etchant": {"ωB97M-V": 5.1, "PBE0-D3(BJ)": 4.0, "r²SCAN-D4": 4.3, "LC-ωPBE-D3(BJ)": 5.3, "ωB97M-V in C-PCM": -1.1}}, {"celsius": 80, "barrier_by_ωB97M-V_kJ_per_mol": 51.4, "log10_of_the_rate_per_second_with_1_mol_per_L_of_etchant": {"ωB97M-V": 5.3, "PBE0-D3(BJ)": 5.4, "r²SCAN-D4": 4.8, "LC-ωPBE-D3(BJ)": 5.8, "ωB97M-V in C-PCM": 0.0}}, {"celsius": 160, "barrier_by_ωB97M-V_kJ_per_mol": 62.4, "log10_of_the_rate_per_second_with_1_mol_per_L_of_etchant": {"ωB97M-V": 5.4, "PBE0-D3(BJ)": 5.5, "r²SCAN-D4": 5.0, "LC-ωPBE-D3(BJ)": 5.8, "ωB97M-V in C-PCM": 1.1}}], "net_reaction": {"about": "That bond's reaction with the neutral reagent, between separate molecules in the continuum with no explicit water, each at 1 mol/L but for water, which is pure. Against eight measured equilibria, ωB97M-V's net reactions are 28 kJ/mol (109%) too favourable for the four in which HF replaces a borate's OH, and 6 (47%) off on average for the rest.", "smiles": "O + [O]=[Mo](=[O])([OH])[O][Mo](=[O])(=[O])[OH] >> [O]=[Mo](=[O])([OH])[OH] + [O]=[Mo](=[O])([OH])[OH]", "free_energy_at_25_C_kJ_per_mol": {"ωB97M-V": 1.7, "PBE0-D3(BJ)": 5.8, "r²SCAN-D4": 2.4, "LC-ωPBE-D3(BJ)": 6.6, "CCSD(T)": 15.6, "ωB97M-V in C-PCM": -2.0}, "energy_without_thermal_terms_by_ωB97M-V_kJ_per_mol": 19.5}, "starts_in_the_search": 10451, "doubts": ["Some of these results are doubtful; see the notes after them."], "series": ["MO₂(OH)–OMO₂OH, in which what changes is the element M", "MoO₂(OH)–OMoO₂OH with each etchant"], "structures_ang": {"the separate cluster": ["O 0.013 0.832 -2.370", "Mo 0.244 -0.690 -1.662", "O 1.974 -1.318 -1.981", "O -0.847 -1.778 -2.377", "O -0.124 -0.597 0.179", "Mo -0.273 0.577 1.640", "O 0.750 1.913 1.423", "O 0.221 -0.248 3.037", "O -2.016 1.222 1.820", "H 2.702 -0.685 -2.125", "H -2.645 0.774 2.417"], "the reactants' complex": ["O 1.977 -0.785 2.973", "Mo 1.315 -0.901 1.423", "O 2.231 -2.024 0.548", "O -0.482 -1.508 1.465", "O 1.401 0.773 0.578", "Mo 0.994 1.579 -1.069", "O 1.883 0.829 -2.298", "O 1.431 3.211 -1.031", "O -0.850 1.342 -1.445", "O -1.815 -0.975 -0.715", "H -0.999 -1.427 2.289", "H -1.472 2.083 -1.308", "H -1.348 -1.210 0.158", "H -2.776 -0.926 -0.552", "H -1.489 -0.060 -1.017"], "saddle 1": ["O -1.149 -3.123 1.265", "Mo -0.398 -1.943 0.315", "O 0.006 -2.712 -1.334", "O 1.139 -1.208 1.160", "O -1.446 -0.619 0.134", "Mo -0.034 1.896 -0.668", "O 0.709 3.351 -1.065", "O 0.292 0.815 -1.914", "O -1.844 2.284 -0.534", "O 0.898 1.310 1.021", "H 1.646 -1.691 1.839", "H -2.506 1.596 -0.743", "H 0.040 -2.152 -2.133", "H 1.107 0.314 1.179", "H 1.542 1.883 1.478"], "the products' complex": ["O -3.311 -0.762 1.321", "Mo -1.674 -0.553 0.972", "O -0.786 -1.665 1.885", "O -1.331 -0.924 -0.867", "O -1.105 1.181 1.460", "Mo 2.111 0.310 -0.277", "O 2.302 -0.656 1.091", "O 3.638 0.745 -0.838", "O 1.173 1.832 0.149", "O 1.088 -0.778 -1.631", "H -2.033 -0.789 -1.531", "H 0.372 1.718 0.738", "H 1.234 -0.656 -2.589", "H -1.761 1.898 1.544", "H 0.082 -0.899 -1.426"]}, "notes_on_the_results": {"doubts": ["The highest point of the climb is the products' complex, and no saddle, so the barrier is only a rough one."]}, "run_times": ["search by a learned potential (OrbMol-v2) plus a model of solvation, 4 runs (11 to 15 atoms): 103 to 932 s each on 16 vCPUs (AMD EPYC, Intel Xeon).", "convergence of saddles, with the descents to their ends, by B3LYP-D4 in C-PCM water, in PySCF, 2 runs (15 atoms): 359 to 928 s each on 8 vCPUs (AMD EPYC, Intel Xeon).", "relaxation of the lowest candidates by B3LYP-D4 in C-PCM water, in PySCF, 4 runs (11 to 15 atoms): 95 to 548 s each on 8 vCPUs (AMD EPYC, Intel Xeon).", "vibrations by B3LYP-D4 in C-PCM water, in PySCF, 4 runs (11 to 15 atoms): 165 to 407 s each on 16 vCPUs (AMD EPYC, Intel Xeon).", "def2-TZVPD single points in PySCF, in four functionals in SMD water, and in ωB97M-V also in C-PCM and a vacuum, 8 runs (3 to 15 atoms): 18 to 842 s each on 4 vCPUs (AMD EPYC, Intel Xeon).", "search by a learned potential (OrbMol-v2) plus a model of solvation, 3 runs (3 to 7 atoms): 10 to 157 s each on 4 vCPUs (AMD EPYC).", "relaxation of the lowest candidates by B3LYP-D4 in C-PCM water, in PySCF, 3 runs (3 to 7 atoms): 15 to 100 s each on 4 vCPUs (AMD EPYC).", "vibrations by B3LYP-D4 in C-PCM water, in PySCF, 3 runs (3 to 7 atoms): 7 to 68 s each on 4 vCPUs (AMD EPYC, Intel Xeon)."]}